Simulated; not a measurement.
{"material": "amorphous Hf₀.₆Mg₀.₄O₁.₆ on monolayer WS₂", "family": "amorphous insulators on monolayer channels", "design": {"channel": "WS2", "host": "Hf", "guest": "Mg", "share": 0.4, "nitrogen": 0}, "what": "one cell of amorphous Hf₀.₆Mg₀.₄O₁.₆", "formula": "Hf24Mg16O64", "method": "Quenched from the melt with the learned potential PET-MAD, which also gave the vibrations, and relaxed with its cell in r²SCAN (our DFT code). The gap with vibrations is from one snapshot, so its difference from the gap at rest is noisy. A gap is at Γ. It passes over one filled level for every 20 anions, and up to as many empty ones that are spread over fewer than ten atoms. The optical permittivity is from r²SCAN in VASP.", "check_against_measurements": {"summary": "This method failed its check, against 20 barriers for holes by photoemission on MoS₂ and WS₂ of one or more layers. A change of insulator was 1.31 eV off (root mean square), where 0.5 was allowed and predicting no change gives 1.28. The values were 1.0 eV off, and the worst, one each of TiO₂ and ZnO, 2.5 eV. Three changes of channel on silica were 0.95 eV off, against 0.57. Six conduction edges by internal photoemission were from 0.4 eV too low to 1.4 eV too high. These figures are from before hydrogen was tethered to the anions in the melt. The channel's gap, which the barrier for electrons subtracts, is unchecked, as are the density, the permittivity and the bonds.", "properties": {}}, "caveats": ["By our own rule, a cell is partly crystallised if its cations' strongest Bragg peak is over half a perfect crystal's. Glassy ones have 0.15 to 0.4 of it, and some lie between.", "The hybrid's gaps of these glasses can miss those of real films by about 2 eV either way. Silica's is 9.9 eV against a measured 8.9 (Afanas'ev and Stesmans, 2000)."], "quench_ps": 13.8, "partly_crystallised": false, "density_g_cm3": 7.292, "optical_permittivity_zz": 3.642, "gap_ev": {"r2scan": 4.779, "hse06": 5.78, "dielectric_dependent_pbe0": 6.751, "dielectric_dependent_pbe0_with_vibrations": 6.158}, "cations": {"Hf": {"anions_around": 6.125, "median_bond_angstrom": 2.084}, "Mg": {"anions_around": 4.812, "median_bond_angstrom": 2.028}}, "largest_force_left_ev_angstrom": 0.02, "structure_from_learned_potential": {"lattice_angstrom": [[10.923, 0.0, 0.0], [0.0, 10.923, 0.0], [0.0, 0.0, 10.923]], "sites_fractional": [["O", 0.1745, 0.9028, 0.4065], ["O", 0.7425, 0.7879, 0.1671], ["Hf", 0.8398, 0.1615, 0.9381], ["O", 0.9888, 0.7269, 0.7598], ["Hf", 0.9988, 0.9648, 0.4272], ["Mg", 0.4458, 0.5147, 0.2545], ["O", 0.6863, 0.6002, 0.6308], ["O", 0.5017, 0.694, 0.2081], ["Mg", 0.9179, 0.4703, 0.4157], ["O", 0.3167, 0.3927, 0.211], ["O", 0.1876, 0.6839, 0.5913], ["Mg", 0.8683, 0.9267, 0.1088], ["Hf", 0.6519, 0.1919, 0.2276], ["O", 0.7259, 0.7369, 0.8806], ["O", 0.044, 0.949, 0.6263], ["Hf", 0.4791, 0.1805, 0.5083], ["Hf", 0.7927, 0.4641, 0.6955], ["O", 0.2226, 0.425, 0.5841], ["Mg", 0.3984, 0.5072, 0.9996], ["O", 0.4376, 0.2489, 0.6677], ["Hf", 0.6175, 0.6948, 0.0613], ["Mg", 0.2092, 0.0115, 0.0067], ["Hf", 0.0294, 0.3951, 0.9517], ["Hf", 0.8445, 0.7249, 0.3215], ["O", 0.0639, 0.125, 0.3528], ["Mg", 0.5181, 0.068, 0.0043], ["O", 0.2111, 0.1101, 0.1605], ["O", 0.4632, 0.7002, 0.5671], ["Mg", 0.1417, 0.2764, 0.4812], ["O", 0.922, 0.1099, 0.1037], ["O", 0.2827, 0.854, 0.0436], ["Mg", 0.3807, 0.0959, 0.7799], ["O", 0.7677, 0.5735, 0.0448], ["Hf", 0.8877, 0.6683, 0.934], ["O", 0.3129, 0.9381, 0.7104], ["O", 0.6493, 0.4823, 0.8312], ["Mg", 0.3999, 0.8071, 0.9145], ["Hf", 0.8223, 0.193, 0.62], ["O", 0.5145, 0.81, 0.7707], ["O", 0.8715, 0.0783, 0.7646], ["O", 0.1589, 0.7305, 0.2161], ["Hf", 0.3217, 0.248, 0.093], ["Hf", 0.3459, 0.5613, 0.5262], ["O", 0.5516, 0.0542, 0.8266], ["Hf", 0.3061, 0.3565, 0.7493], ["O", 0.6728, 0.2197, 0.0318], ["O", 0.4083, 0.5142, 0.7087], ["Hf", 0.063, 0.1085, 0.7446], ["O", 0.4852, 0.6437, 0.9317], ["O", 0.2245, 0.1917, 0.7364], ["O", 0.0214, 0.216, 0.8925], ["O", 0.8122, 0.283, 0.2759], ["Mg", 0.6141, 0.6505, 0.4694], ["Hf", 0.2672, 0.0344, 0.3205], ["O", 0.4918, 0.9944, 0.5079], ["O", 0.7245, 0.8921, 0.655], ["O", 0.349, 0.3527, 0.9342], ["O", 0.4763, 0.173, 0.1548], ["O", 0.5519, 0.8733, 0.015], ["Mg", 0.5765, 0.8713, 0.2517], ["O", 0.0611, 0.3745, 0.3437], ["O", 0.2634, 0.5838, 0.3629], ["O", 0.1157, 0.9669, 0.86], ["Hf", 0.1494, 0.7252, 0.033], ["Hf", 0.6908, 0.4104, 0.9938], ["O", 0.9209, 0.5121, 0.8288], ["O", 0.2215, 0.7154, 0.8524], ["O", 0.5, 0.5053, 0.4293], ["O", 0.0348, 0.5665, 0.0377], ["O", 0.304, 0.1722, 0.4363], ["Hf", 0.5468, 0.6284, 0.7505], ["O", 0.1073, 0.34, 0.111], ["Hf", 0.0805, 0.569, 0.6961], ["Hf", 0.1547, 0.5117, 0.2224], ["O", 0.1491, 0.4455, 0.8147], ["Hf", 0.6808, 0.9706, 0.4899], ["O", 0.6528, 0.1434, 0.5695], ["Hf", 0.1644, 0.842, 0.7316], ["O", 0.7701, 0.9904, 0.966], ["O", 0.5662, 0.2708, 0.3692], ["O", 0.7551, 0.565, 0.3755], ["Mg", 0.1242, 0.7203, 0.3985], ["O", 0.9333, 0.786, 0.4786], ["O", 0.3464, 0.109, 0.957], ["Mg", 0.6635, 0.4125, 0.413], ["O", 0.7901, 0.2943, 0.7803], ["O", 0.4003, 0.9259, 0.2725], ["O", 0.2715, 0.5872, 0.0876], ["O", 0.6629, 0.0288, 0.2969], ["Mg", 0.4404, 0.8663, 0.617], ["O", 0.0085, 0.2173, 0.5985], ["O", 0.9297, 0.8939, 0.2752], ["Hf", 0.9859, 0.2346, 0.2251], ["O", 0.5535, 0.4688, 0.1006], ["O", 0.8478, 0.0493, 0.4921], ["Hf", 0.6629, 0.9161, 0.8334], ["O", 0.9767, 0.8022, 0.0173], ["O", 0.7808, 0.3614, 0.5402], ["O", 0.9513, 0.5135, 0.5906], ["Mg", 0.3373, 0.7732, 0.2016], ["O", 0.6756, 0.8051, 0.4034], ["O", 0.9939, 0.6056, 0.3163], ["Mg", 0.8938, 0.8327, 0.6474], ["O", 0.8657, 0.3458, 0.0199]]}, "structure_after_r2scan": {"lattice_angstrom": [[10.891, 0.175, 0.021], [0.175, 11.096, 0.096], [0.021, 0.096, 10.739]], "sites_fractional": [["O", 0.1775, 0.901, 0.4076], ["O", 0.7429, 0.7856, 0.168], ["Hf", 0.8422, 0.1626, 0.9385], ["O", 0.9928, 0.7237, 0.7638], ["Hf", 0.9988, 0.9636, 0.4245], ["Mg", 0.4341, 0.5172, 0.2517], ["O", 0.6848, 0.6035, 0.629], ["O", 0.5036, 0.6954, 0.2174], ["Mg", 0.9162, 0.4714, 0.4123], ["O", 0.3157, 0.3854, 0.2167], ["O", 0.1866, 0.6832, 0.5902], ["Mg", 0.8688, 0.9243, 0.1058], ["Hf", 0.6478, 0.1897, 0.2226], ["O", 0.7303, 0.7401, 0.8913], ["O", 0.0422, 0.9485, 0.6251], ["Hf", 0.4797, 0.184, 0.5054], ["Hf", 0.7914, 0.465, 0.6938], ["O", 0.222, 0.4278, 0.5818], ["Mg", 0.4017, 0.5066, 0.993], ["O", 0.4405, 0.2498, 0.6671], ["Hf", 0.6189, 0.6886, 0.0674], ["Mg", 0.1977, 0.0128, 0.0111], ["Hf", 0.0321, 0.392, 0.949], ["Hf", 0.8457, 0.7263, 0.3254], ["O", 0.0588, 0.1219, 0.3506], ["Mg", 0.492, 0.0488, 0.0113], ["O", 0.2119, 0.1092, 0.1655], ["O", 0.4572, 0.7003, 0.5644], ["Mg", 0.143, 0.2784, 0.4826], ["O", 0.9313, 0.1049, 0.1011], ["O", 0.2822, 0.8574, 0.0453], ["Mg", 0.374, 0.0937, 0.7756], ["O", 0.7728, 0.5695, 0.0513], ["Hf", 0.8919, 0.6652, 0.9393], ["O", 0.308, 0.9396, 0.7036], ["O", 0.6499, 0.4864, 0.8335], ["Mg", 0.3986, 0.8055, 0.9143], ["Hf", 0.821, 0.1957, 0.617], ["O", 0.516, 0.8094, 0.7683], ["O", 0.8755, 0.0851, 0.7638], ["O", 0.1628, 0.739, 0.2182], ["Hf", 0.3149, 0.2485, 0.0923], ["Hf", 0.3464, 0.5611, 0.5259], ["O", 0.5403, 0.0477, 0.8333], ["Hf", 0.3075, 0.3558, 0.7474], ["O", 0.6801, 0.2287, 0.032], ["O", 0.4085, 0.5118, 0.7103], ["Hf", 0.0659, 0.1091, 0.7406], ["O", 0.4879, 0.6454, 0.934], ["O", 0.2227, 0.1974, 0.7261], ["O", 0.0251, 0.2179, 0.8883], ["O", 0.8067, 0.2793, 0.2742], ["Mg", 0.6098, 0.6502, 0.4611], ["Hf", 0.2675, 0.0352, 0.327], ["O", 0.4945, 0.9999, 0.5109], ["O", 0.7281, 0.8978, 0.6614], ["O", 0.3497, 0.3536, 0.9346], ["O", 0.4749, 0.1694, 0.1487], ["O", 0.5482, 0.8687, 0.0202], ["Mg", 0.5817, 0.8723, 0.2502], ["O", 0.0566, 0.3714, 0.3391], ["O", 0.2611, 0.5784, 0.361], ["O", 0.1133, 0.9656, 0.859], ["Hf", 0.1553, 0.7243, 0.0373], ["Hf", 0.6976, 0.4124, 0.9973], ["O", 0.9193, 0.5117, 0.8299], ["O", 0.2346, 0.7208, 0.8557], ["O", 0.5001, 0.5052, 0.4279], ["O", 0.0442, 0.5619, 0.0407], ["O", 0.3021, 0.1725, 0.4391], ["Hf", 0.5428, 0.6289, 0.748], ["O", 0.1153, 0.3328, 0.1067], ["Hf", 0.0781, 0.5678, 0.6902], ["Hf", 0.1536, 0.5041, 0.2217], ["O", 0.1511, 0.4493, 0.814], ["Hf", 0.6831, 0.973, 0.4909], ["O", 0.6534, 0.1456, 0.5669], ["Hf", 0.1654, 0.8408, 0.731], ["O", 0.7687, 0.9954, 0.9659], ["O", 0.5628, 0.2737, 0.3631], ["O", 0.7548, 0.5666, 0.3694], ["Mg", 0.1237, 0.7189, 0.3983], ["O", 0.9382, 0.7847, 0.4816], ["O", 0.3296, 0.1115, 0.9539], ["Mg", 0.6648, 0.4119, 0.3997], ["O", 0.7904, 0.2983, 0.7827], ["O", 0.4051, 0.9311, 0.2741], ["O", 0.2803, 0.5845, 0.0953], ["O", 0.6643, 0.0281, 0.294], ["Mg", 0.4392, 0.8668, 0.6117], ["O", 0.0059, 0.2179, 0.5927], ["O", 0.9268, 0.892, 0.2752], ["Hf", 0.982, 0.2347, 0.2201], ["O", 0.5564, 0.472, 0.1029], ["O", 0.848, 0.0498, 0.4923], ["Hf", 0.6595, 0.9148, 0.84], ["O", 0.9785, 0.7967, 0.0199], ["O", 0.7772, 0.3648, 0.5381], ["O", 0.9491, 0.5123, 0.5876], ["Mg", 0.3402, 0.7829, 0.2079], ["O", 0.6773, 0.8069, 0.4095], ["O", 0.9969, 0.6056, 0.3159], ["Mg", 0.8969, 0.835, 0.651], ["O", 0.8749, 0.3427, 0.0296]]}, "run_times": ["r²SCAN and HSE06 on the channel in our DFT code, 2 runs (3 to 12 atoms): 22 to 28 s each on 16 vCPUs (AMD EPYC, Intel Xeon).", "melt, quench and vibrations of the glass with PET-MAD, 6 runs (104 atoms): 1,534 to 2,556 s each on 4 vCPUs (AMD EPYC).", "r²SCAN relaxation of the glass in our DFT code, 6 runs (104 atoms): 89 to 651 s each on 16 vCPUs (AMD EPYC, Intel Xeon).", "levels of the glass in our DFT code, once with HSE06 and twice with dielectric-dependent PBE0, 6 runs (104 atoms): 507 to 1,567 s each on 16 vCPUs (AMD EPYC, Intel Xeon).", "melt and quench of the film with PET-MAD, 16 runs (129 atoms): 1,601 to 2,731 s each on 4 vCPUs (AMD EPYC).", "relaxation of the sheet on the film with PET-MAD and D3, 16 runs (165 atoms): 319 to 992 s each on 4 vCPUs (AMD EPYC).", "r²SCAN+rVV10 relaxation of the stack in our DFT code, 16 runs (165 atoms): 70 to 159 s each on 16 vCPUs (AMD EPYC, Intel Xeon)."]}